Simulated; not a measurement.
{"formula": "Fe2Rh3Ir4", "space_group": "C2/m", "property": "Bader charges", "method": {"name": "r²SCAN, with Bader's analysis of the density", "program": "our DFT code", "known_error": "In our tests on over 100 crystals, our DFT code's and VASP's mean charges of an element differed by 0.01 e in the median, and by about 0.3 e at most, in perchlorates, where our DFT code's match a calculation with all the electrons."}, "notes": ["Sites are numbered by element in the order of the structure's list, and are given only where an element's atoms differ by 0.05 e or more.", "A Bader charge is not an oxidation state: in a salt it's usually smaller, and in an alloy it also counts how the atoms share the space.", "Our own script averages the atoms' charges, and gives any maximum of the density on a bond between two like atoms of a non-metal or metalloid to those atoms.", "Electrons between the atoms, as in an electride, count as an atom's unless the density has a maximum there.", "The values leave out spin–orbit coupling.", "The remaining notes are on the crystal's structure and ground state.", "r²SCAN puts the magnetic metals Cr, Fe and Co too low in energy beside many of their compounds, so one that has been made can seem unstable, most of all where that element is among its competing phases.", "r²SCAN can give a metal moments that are too large, or that the real one lacks, and can choose the wrong order."], "structure": {"cell": {"a": 14.116, "b": 2.71, "c": 7.177, "beta": 115.63}, "sites": [["Fe", "4i", 0.3381, 0, 0.9969], ["Rh", "2a", 0, 0, 0], ["Rh", "4i", 0.1531, 0, 0.6901], ["Ir", "4i", 0.183, 0, 0.3337], ["Ir", "4i", 0.4792, 0, 0.663]], "relaxed_in": "r²SCAN", "starting_structure": "a calculated one from the Alexandria database"}, "values": {"mean_charges_e": {"Fe": 0.71, "Rh": -0.17, "Ir": -0.23}, "charges_of_unlike_sites_e": {"Rh1": -0.13, "Rh2": -0.19, "Ir1": -0.27, "Ir2": -0.18}, "mean_basin_volumes_Å3": {"Fe": 10.2, "Rh": 14.2, "Ir": 15.3}}, "ground_state": {"method": "r²SCAN", "program": "our DFT code", "energy_above_hull_meV_per_atom": 46, "magnetic_order": "antiferromagnetic"}, "run_times": {"this_property": ["Our DFT code, r²SCAN single point with Bader charges (18 atoms, 400 k-points, spin-polarised): 87 s on 16 vCPUs (AMD EPYC)."]}}